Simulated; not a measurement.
{"formula": "SrSiF6", "space_group": "R-3", "property": "band gap under pressure", "method": {"name": "r²SCAN, from cells of slightly less and more volume with the shape and atoms relaxed, at 0 K", "program": "dft", "known_error": "In our tests of r²SCAN on nine mostly stiff crystals without moments, the gap's dE/d ln V was on average 1.0 eV from the measured one and its dE/dP 7 meV per GPa, though a soft crystal's error per GPa can be many times that."}, "notes": ["The remaining notes are on the crystal's structure and ground state.", "The gap of a halide in r²SCAN is typically 25 to 35% too narrow, by our tests."], "caution": "The crystal's structure or ground state is in some doubt; see the notes after the results.", "structure": {"cell": {"a": 5.164, "c": 14.247}, "sites": [["Si", "3a", 0, 0, 0], ["Sr", "3b", 0, 0, 0.5], ["F", "18f", -0.0807, 0.306, 0.2645]], "relaxed_in": "r²SCAN", "starting_structure": "a guess, made by putting other elements into a known structure and scaling its cell"}, "values": {"gap_slope_with_pressure_meV_per_GPa": 238, "gap_slope_with_log_volume_eV": -3.34, "least_direct_gap_slope_with_log_volume_eV": -3.54, "hydrostatic_bulk_modulus_GPa": 14.0}, "ground_state": {"method": "r²SCAN", "program": "dft", "energy_above_hull_meV_per_atom": 31, "band_gap_eV": 8.49, "magnetic_order": "none"}, "notes_on_the_results": {"notes": ["With 2% less and more volume (steps of 0.02 in ln V), and the shape and atoms relaxed, the pressure changes by +0.32 and −0.24 GPa, which is a bulk modulus of 14.0 GPa. Each 1% of volume changes a by 0.43% and c by 0.13%.", "The r²SCAN gap changes by +70 meV when squeezed and by −64 meV when stretched, so dE/d ln V is −3.34 eV and dE/dP is 238.4 meV per GPa.", "The least direct gap changes by +71 meV when squeezed and by −70 meV when stretched, so its dE/d ln V is −3.54 eV and its dE/dP is 252.5 meV per GPa.", "The remaining notes are on the crystal's structure and ground state.", "The crystal's relaxation moved far from the starting structure.", "The crystal lies 31 meV per atom above another structure of this formula, one built by analogy with a form of BaSiF₆, in space group R-3m."]}, "run_times": {"this_property": ["r²SCAN relaxation in a fixed cell, 7 runs (8 atoms, 7×7×7 k-mesh): from 4 s (2 steps) to 9 s (4 steps) on 16 vCPUs, summing to 44 s.", "r²SCAN single point with band energies, 3 runs (8 atoms, 98 k-points, bands at 51 k-points): 6 to 11 s each on 4 vCPUs, summing to 25 s.", "Together these used 13 vCPU-minutes."]}}